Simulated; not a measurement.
{"formula": "K3CdPu2O9", "space_group": "P-3m1", "property": "refractive index and optical absorption", "method": {"name": "r²SCAN by independent particles, moved to HSE06's gap, without excitons, local fields, phonons or spin–orbit coupling", "program": "dft", "known_error": "We have no test on magnets, and in our tests on 54 other crystals with direct gaps over 1.2 eV, it missed the refractive index measured below the gap by 3% on average."}, "notes": ["Spin–orbit coupling, which is left out, splits a partly filled f shell, and may change the gap and this spectrum markedly.", "The onsets share the error of HSE06's gap. We have no test on such magnets, and in our tests on four magnetic dioxides of actinides HSE06 missed the measured gap by 0.3 eV on average.", "Coordinates of k are in the reciprocal axes of the conventional cell.", "The remaining notes are on the crystal's structure and ground state.", "A partly filled 5f shell has several states in r²SCAN, and a calculation can end in one that is up to 0.1 eV per atom above the lowest, with another gap and another ranking of the magnetic orders.", "r²SCAN puts the filled 5f levels of plutonium too high and the empty ones too low, so the real gap may be much wider than r²SCAN's, as it was by 1.5 to 2 eV in our tests of three dioxides.", "With spin–orbit coupling a gap in r²SCAN is usually too narrow, so it needn't be nearer the real one than the gap without.", "r²SCAN can choose the wrong magnetic order, or give one to a crystal that really has none."], "caution": "Some of these results are doubtful; see the notes after them.", "structure": {"cell": {"a": 5.972, "c": 7.346}, "sites": [["K", "1a", 0, 0, 0], ["K", "2d", "1/3", "2/3", 0.3446], ["Cd", "1b", 0, 0, 0.5], ["Pu", "2d", "1/3", "2/3", 0.8329], ["O", "3e", 0.5, 0, 0], ["O", "6i", 0.1774, 0.8226, 0.6819]], "relaxed_in": "r²SCAN", "starting_structure": "a calculated one from the Alexandria database"}, "values": {"refractive_index_at_long_wavelengths": 2.22, "electronic_permittivity": 4.92, "refractive_index_at_589_nm": 2.37, "refractive_index_at_589_nm_by_polarisation": {"across c": 2.37, "along c": 2.39}, "birefringence_at_long_wavelengths": 0.031, "birefringence_at_589_nm": 0.039, "abbe_number": null, "onset_of_direct_absorption_at_1_per_μm_eV": 2.49, "onset_above_band_gap_eV": 0.26, "onset_of_direct_absorption_at_10_per_μm_eV": 3.01, "direct_absorption_at_589_nm_per_μm": 0, "efficiency_of_an_ideal_solar_cell_0.5_μm_thick_by_direct_absorption_percent": 11.3}, "ground_state": {"method": "r²SCAN", "program": "dft", "energy_above_hull_meV_per_atom": 36, "magnetic_order": "ferrimagnetic"}, "notes_on_the_results": {"notes": ["Every transition is moved up by 1.69 eV, which makes the least direct gap 2.43 eV, as in HSE06. The band gap in HSE06 is 2.23 eV, and without phonons nothing is absorbed between the two.", "The transition across r²SCAN's least direct gap, at a point near k = (0, 0.29, 0.23), is forbidden or nearly so: its Kane energy 2|p|²/m is under 0.01 eV. No transition at that point up to 3.0 eV higher has a mean Kane energy of 1 eV.", "The polarisations' onsets lie close together: their spread, from where one reaches 1 per μm to where all do, is 0.05 eV.", "Up to 9 eV, the mean ε₂, smoothed by 0.1 eV, has peaks of 1.2 at 3.0 eV, 5.4 at 4.1 eV, 5.2 at 4.7 eV and 6.1 at 6.1 eV.", "The mean index rises by 0.2222 from 656 to 486 nm, for an Abbe number of 6.2, which doesn't count, since the crystal absorbs at or near those wavelengths.", "Sunlight (AM1.5G) offers 10.1 mA/cm² above the band gap of 2.23 eV, of which a film 500 nm thick on a mirror, with no reflection at its front, absorbs 6.4 by direct transitions. With only the radiative loss of a perfect absorber with that gap, a film's efficiency would be 11.3%. That is as uncertain as the absorption near the edge.", "The shift exceeds the gap that it corrects, so the strength of the absorption near the edge is uncertain. Where that absorption is strong, the index is uncertain too, even at long wavelengths. In a magnet one shift for all transitions is crude, and those within an ion's own shell, which colour many such crystals, are missing. Its magnetic order, with its orbitals, has less symmetry than the given structure, and so adds to any difference between polarisations. Domains, or warmth, would average that part out. With Pu, spin–orbit coupling could lower the edge by anything from almost nothing to about 1.2 eV, and no value from this spectrum is corrected for that. If p, d or f levels of Pu form a band edge, spin–orbit coupling mixes them, which can brighten a weak or forbidden transition, though not one that parity forbids. r²SCAN misplaces the f levels of Pu, so the transitions from or to them are unreliable.", "The order of its spins splits polarisations that the given structure makes alike, so the spread of the onsets is unsure, and the birefringence may owe something to that order.", "The remaining notes are on the crystal's structure and ground state.", "The ground state's moments on plutonium are the spins alone, without the orbital moments that spin–orbit coupling brings. The real moments on plutonium, and their order, may be quite different, or they may vanish.", "A distortion to a lower symmetry strains the crystal by up to 0.3% and shifts atoms by up to 0.06 Å, which is averaged out in the structure that is given."]}, "run_times": {"this_property": ["HSE06 single point with band energies (15 atoms, 36 k-points, bands at 5 k-points, spin-polarised): 6.3 min on 16 vCPUs (Intel Xeon).", "PBEsol+U single point, 2 runs (15 atoms, 18 k-points, spin-polarised): 28 to 36 s each on 4 vCPUs (Intel Xeon).", "PBEsol+U search for the lowest filling of the orbitals (15 atoms, 18 k-points, spin-polarised, light settings): 1.9 min on 4 vCPUs (Intel Xeon).", "HSE06 single point (15 atoms, 36 k-points, spin-polarised): 5.6 min on 16 vCPUs (Intel Xeon).", "r²SCAN single point with independent-particle optics, 2 runs (15 atoms, 180 k-points, spin-polarised): 1.9 min (1 k-point for the optics, 44 empty bands) and 12 min (72 empty bands, k·p interpolation between the k-points) on 16 vCPUs (Intel Xeon).", "Together these used 7.0 vCPU-hours."]}}